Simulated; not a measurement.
{"formula": "Fr2CuAsBr6", "space_group": "Fm-3m", "property": "orbital make-up of the electronic states", "method": {"name": "r²SCAN+rVV10, with Löwdin's projections of the states", "program": "our DFT code", "known_error": "In our tests on 61 crystals, our DFT code and VASP agreed within 0.05 eV on a centre and 1 point on a share nine times in ten, but another choice of orbitals often changes a share by 10 to 60% of itself, and typically moves a centre by 0.1 eV, or by 0.3 for an early metal's d and 0.7 for a metal's p."}, "notes": ["Our DFT code projects the states on free atoms' orbitals, made orthogonal by Löwdin's method, and our own script averages over energy, so counts and shares are approximate.", "A shell's centre is the mean energy of the middle 80% of its filled states, over all its element's atoms, and its marks are the means around their 10% and 90% points. Its count includes its share of the bonds, so a formally empty shell has one too.", "Energies are from the valence-band top, and states are counted down to −12 eV, or −17 for As 4s, As 4p and Br 4p. A shell may have gaps between its marks, so its centre is a mean and needn't be a level. Weight in a distant band can pull a mark far out, and the centre too.", "The shares of the highest filled and the lowest empty state are means over any states that are degenerate with them. Those within 0.3 eV can differ, since a flatter band nearby can outweigh that state.", "The rest of the states lies in shells that aren't named, such as most elements' outer s, or in no orbital, as between the atoms. Most metals' empty p shells aren't projected on, so their neighbours' counts and shares take in part of that weight.", "These states are calculated without spin–orbit coupling, which would split Br 4p.", "The remaining notes are on the crystal's structure and ground state.", "Nearly all the compounds of Fr from which the hull is built are copies of like elements' compounds, so a missing competing phase is likelier than usual.", "r²SCAN binds monovalent Cu in halides too weakly against divalent Cu and the metal, by 0.3 to 0.5 eV for each Cu atom in our tests against measurement. So it makes the real CuCl, CuBr and CuI unstable, and halides with less Cu too stable.", "r²SCAN+rVV10 puts Cu's and Ag's filled d levels too high, so such a compound's gap is typically 1 to 2 eV too narrow, and can close."], "structure": {"cell": {"a": 10.67}, "sites": [["Fr", "8c", 0.25, 0.25, 0.25], ["Cu", "4a", 0, 0, 0], ["As", "4b", 0.5, 0.5, 0.5], ["Br", "24e", 0.2477, 0, 0]], "relaxed_in": "r²SCAN+rVV10", "starting_structure": "a guess, made by putting other elements into a known structure and scaling its cell"}, "values": {"filled_shells": {"Cu 3d": {"electrons_per_atom": 9.8, "centre_eV": -1.44, "lower_mark_eV": -3.1, "upper_mark_eV": -0.7}, "As 4s": {"electrons_per_atom": 2.0, "centre_eV": -10.66, "lower_mark_eV": -14.7, "upper_mark_eV": -2.9}, "As 4p": {"electrons_per_atom": 2.5, "centre_eV": null, "lower_mark_eV": null, "upper_mark_eV": -1.4}, "Br 4p": {"electrons_per_atom": 5.5, "centre_eV": -2.84, "lower_mark_eV": -5.2, "upper_mark_eV": -1.6}}, "shares_within_0.3_eV_of_the_valence_band_top_percent": {"Cu 3d": 47, "Br 4p": 42, "As 4s": 6, "As 4p": 3, "the rest": 2}, "shares_within_0.3_eV_of_the_conduction_band_bottom_percent": {"As 4p": 54, "Br 4p": 12, "Cu 3d": 1, "the rest": 33}, "shares_of_the_highest_filled_state_percent": {"Cu 3d": 47, "Br 4p": 45, "As 4s": 7, "the rest": 1}, "shares_of_the_lowest_empty_state_percent": {"As 4p": 56, "Br 4p": 7, "Cu 3d": 1, "the rest": 36}}, "ground_state": {"method": "r²SCAN+rVV10", "program": "our DFT code", "energy_above_hull_meV_per_atom": 28, "magnetic_order": "none"}, "notes_on_the_results": {"notes": ["Part of As 4p lies far down, among the s bands, which pull its lower mark down to −12.1 eV, and can pull its centre too, which comes out at −5.15 eV, so neither is given as a value."]}, "run_times": {"this_property": ["Our DFT code, r²SCAN+rVV10 single point with density of states (10 atoms, 5×5×5 k-mesh, 9×9×9 k-mesh for the density of states): 26 s on 16 vCPUs (Intel Xeon)."]}}